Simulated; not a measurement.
{"formula": "WCrNiIr", "space_group": "Pmmm", "property": "relaxed structure and formation energy", "method": {"name": "r²SCAN", "program": "dft", "known_error": "On magnetic metals in our tests, it missed measured formation enthalpies by 0.08 eV per atom and volumes by 2% on average. Its competing phases and elements may have used any of our builds. Put on one zero, their energies agreed within 0.13 meV per atom in nine of ten, but about one magnetic run in fifty ended in another state."}, "notes": ["A learned potential took the relaxation's first steps, and DFT finished it. No distortion of lower symmetry was looked for, except any that an order of spins or orbitals brings, so the crystal may be unstable against one.", "The values with spin–orbit coupling rest on a further run, with no atom moved and the spins started along c. All the others leave it out.", "The hull is built from a list of measured and predicted phases of these elements, in the same method. Most of those were relaxed by a learned potential and then loosely by DFT, which in a few left the potential's cell as it was.", "In our tests the cohesive energies of 22 transition metals missed by 0.4 eV per atom on average, and a compound carries its elements' errors in proportion.", "The states at the Fermi level are averaged over about 0.1 eV.", "Our list of phases has no other structure of this formula, so none was compared.", "r²SCAN puts the magnetic metals Cr, Fe and Co too low in energy beside many of their compounds, so one that has been made can seem unstable, most of all where that element is among its competing phases. In our tests, the formation energies of CoSb, Co₂P, Zr₂Co, HfCo₂, FeGe, FeSi and Cr₃Si lay about 0.1 to 0.2 eV per atom above measured ones, but those of Pt's alloys with Cr or Fe (CrPt₃, FePt, FePt₃ and Fe₃Pt) lay about as far below.", "r²SCAN can give a metal moments that are too large, or that the real one lacks, and can choose the wrong order."], "values": {"formation_energy_eV_per_atom": -0.081, "energy_above_hull_meV_per_atom": 101, "cohesive_energy_eV_per_atom": 5.89, "band_gap_eV": 0.0, "states_at_fermi_level_per_eV_per_atom": 0.45, "unenhanced_sommerfeld_coefficient_mJ_per_K2_per_mol_of_atoms": 1.06, "density_g_per_cm3": 15.42, "volume_Å3_per_atom": 13.1, "magnetic_order": "ferromagnetic", "kind_of_order_is_decided_in_this_method": true, "net_moment_μB_per_formula_unit": 1.01, "formation_energy_with_spin_orbit_eV_per_atom": -0.08, "band_gap_with_spin_orbit_eV": 0.0, "states_at_fermi_level_with_spin_orbit_per_eV_per_atom": 0.47, "dimensions_of_bonding": 3, "is_polar": false, "nearest_neighbours_Å": {"Ni–Ir": 2.61, "W–Cr": 2.61}, "neighbours": {"W": "4 Cr at 2.61 Å, 4 Ni at 2.66 Å and 4 Ir at 2.66 Å [cuboctahedron]", "Cr": "4 W at 2.61 Å, 4 Ir at 2.66 Å and 4 Ni at 2.66 Å [cuboctahedron]", "Ni": "4 Ir at 2.61 Å, 4 W at 2.66 Å and 4 Cr at 2.66 Å [cuboctahedron]", "Ir": "4 Ni at 2.61 Å, 4 Cr at 2.66 Å and 4 W at 2.66 Å [cuboctahedron]"}, "shortest_distances_of_other_pairs_Å": {"W–W": 3.7, "Cr–Cr": 3.7, "Ni–Ni": 3.7, "Ir–Ir": 3.7}, "lowest_mixture_of_other_formulas": [{"formula": "WNi2Ir", "space_group": "Pmn2_1", "share_of_atoms": 0.5, "formation_energy_eV_per_atom": -0.214, "structure_is_from": "our own calculations"}, {"formula": "WIr", "space_group": "Pmma", "share_of_atoms": 0.25, "formation_energy_eV_per_atom": -0.301, "structure_is_from": "the Materials Project"}, {"formula": "Cr", "share_of_atoms": 0.25}], "energy_above_that_mixture_meV_per_atom": 101}, "structure": {"cell": {"a": 3.696, "b": 3.699, "c": 3.834}, "sites": [["W", "1a", 0, 0, 0], ["Cr", "1f", 0.5, 0.5, 0], ["Ni", "1d", 0.5, 0, 0.5], ["Ir", "1g", 0, 0.5, 0.5]], "relaxed_in": "r²SCAN", "before_relaxation": {"source": "a calculated one from the Alexandria database", "space_group": "Pmmm", "cell": {"a": 3.692, "b": 3.729, "c": 3.867}, "sites": [["W", "1a", 0, 0, 0], ["Cr", "1f", 0.5, 0.5, 0], ["Ni", "1d", 0.5, 0, 0.5], ["Ir", "1g", 0, 0.5, 0.5]]}}, "notes_on_the_results": {"notes": ["The formation energy is relative to bcc W, antiferromagnetic bcc Cr, ferromagnetic fcc Ni and fcc Ir."]}, "run_times": {"relaxation_and_ground_state": ["The learned potential PET-OMat, first guess at the structure, which DFT may not use (4 atoms): 11 s on 4 vCPUs (AMD EPYC).", "r²SCAN single point, 5 runs (4 atoms, spin-polarised): from 14 s (180 k-points) to 38 s (784 k-points, light settings) on 4 vCPUs (AMD EPYC), summing to 2.3 min.", "r²SCAN relaxation, 5 runs (spin-polarised): from 11 s (4 atoms, 686 k-points, 6 steps) to 26 s (8 atoms, 880 k-points, 4 steps) on 16 vCPUs (AMD EPYC), summing to 98 s.", "r²SCAN single point, 16 runs (light settings): from 8 s (4 atoms, 810 k-points) to 24 s (8 atoms, 350 k-points, spin-polarised) on 4 vCPUs (AMD EPYC), summing to 4.2 min.", "r²SCAN single point, 2 runs (spin-polarised): 16 s (8 atoms, 880 k-points) and 19 s (16 atoms, 224 k-points, light settings) on 16 vCPUs (AMD EPYC).", "r²SCAN single point with band energies (4 atoms, 4,056 k-points, bands at 629 k-points, spin-polarised): 19 s on 16 vCPUs (AMD EPYC).", "r²SCAN single point with density of states (4 atoms, 2,662 k-points, spin-polarised): 15 s on 16 vCPUs (AMD EPYC).", "r²SCAN+SOC single point with density of states (4 atoms, 2,662 k-points): 31 s on 16 vCPUs (AMD EPYC).", "Together these used 79 vCPU-minutes."]}}